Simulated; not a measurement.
{"formula": "TlCu5V3O13", "space_group": "P-1", "property": "effective masses", "method": {"name": "r²SCAN without spin–orbit coupling or phonons, as the bare bands' conductivity masses, averaged over each edge's carriers at 300 K", "program": "The DFT code and BoltzTraP2 26.3.1"}, "notes": ["A carrier's mass is the harmonic mean over directions.", "The distance to the next band is the least at one k-point, among the states within 0.1 eV of the edge.", "The moments are held in their order, which a real crystal may have lost at 300 K. Another order, even of nearly the same energy, can halve or double a heavy mass.", "Values are capped at 50 mₑ. A heavier mass is only rough, and the interpolation's noise can make it far too light.", "The remaining notes are on the crystal's structure and ground state.", "r²SCAN binds monovalent Cu in oxides too weakly against divalent Cu and the metal, by about 0.1 eV for each Cu atom in our test against measurement. So it makes Cu₂O unstable against CuO and Cu, though the real one is stable.", "r²SCAN can choose the wrong magnetic order, or give one to a crystal that really has none."], "caution": "Some of these results are doubtful; see the notes after them.", "values": {"electron_mass_mₑ": "over 50", "electron_masses_by_direction_mₑ": {"at 13° from the normal to the bc plane": 29, "at 15° from b": "over 50", "at 7° from the normal to the ab plane": "over 50"}, "electron_density_of_states_mass_mₑ": 9.9, "effective_density_of_conduction_states_at_300_K_per_cm3": 7.8e+20, "distance_to_the_next_conduction_band_of_its_spin_eV": 0.04, "hole_mass_mₑ": 15, "hole_masses_by_direction_mₑ": {"at 2° from a": 6.0, "at 5° from c": 39, "normal to the ac plane": "over 50"}, "hole_density_of_states_mass_mₑ": 8.0, "effective_density_of_valence_states_at_300_K_per_cm3": 5.7e+20, "distance_to_the_next_valence_band_of_its_spin_eV": 0.01}, "structure": {"cell": {"a": 6.094, "b": 8.222, "c": 10.733, "alpha": 97.59, "beta": 92.92, "gamma": 90.44}, "sites": [["Tl", "2i", 0.2477, 0.0216, 0.4054], ["Cu", "2i", 0.0054, 0.6018, 0.773], ["Cu", "2i", 0.2248, 0.1096, 0.1057], ["Cu", "2i", 0.257, 0.3085, 0.6486], ["Cu", "2i", 0.275, 0.3551, 0.9411], ["Cu", "2i", 0.4916, 0.3938, 0.2304], ["V", "2i", 0.2409, 0.6196, 0.4934], ["V", "2i", 0.255, 0.6833, 0.1184], ["V", "2i", 0.2603, 0.9726, 0.7914], ["O", "2i", 0.0054, 0.7234, 0.4652], ["O", "2i", 0.0192, 0.6245, 0.185], ["O", "2i", 0.0296, 0.8447, 0.7826], ["O", "2i", 0.2328, 0.3436, 0.1183], ["O", "2i", 0.2322, 0.8832, 0.112], ["O", "2i", 0.2478, 0.5498, 0.6572], ["O", "2i", 0.2552, 0.46, 0.381], ["O", "2i", 0.253, 0.0792, 0.6673], ["O", "2i", 0.2711, 0.5903, 0.9662], ["O", "2i", 0.2785, 0.1162, 0.9258], ["O", "2i", 0.4542, 0.7431, 0.4794], ["O", "2i", 0.481, 0.8451, 0.7813], ["O", "2i", 0.4921, 0.3657, 0.7996]], "relaxed_in": "r²SCAN", "starting_structure": "a measured one from the Crystallography Open Database"}, "ground_state": {"method": "r²SCAN", "program": "dft", "energy_above_hull_meV_per_atom": 12, "magnetic_order": "antiferromagnetic"}, "notes_on_the_results": {"notes": ["Electrons: 29.1 mₑ at 13° from the normal to the bc plane, 73 at 15° from b and 240 at 7° from the normal to the ab plane, with a harmonic mean of 57. Their density-of-states mass, with all bands and valleys, is 9.90 mₑ. At the edge's own wavevector, the next band of its spin lies 0.13 eV higher. Among the states within 0.1 eV of the edge, that vertical distance falls to about 0.04 eV.", "Holes: 6.01 mₑ at 2° from a, 38.6 at 5° from c and 480 normal to the ac plane, with a harmonic mean of 15.4. Their density-of-states mass, with all bands and valleys, is 7.98 mₑ. At the edge's own wavevector, the next band of its spin lies 0.07 eV lower. Among the states within 0.1 eV of the edge, that vertical distance falls to about 0.01 eV.", "The gap of these bands, 0.98 eV, is well under HSE06's, 3.00, but HSE06 can overstate the gaps of such compounds, so either may be the nearer.", "The magnetic cell is twice as large as the crystal's primitive cell. That folds the bands, so the next band can be the same one, brought from another wavevector.", "The remaining notes are on the crystal's structure and ground state.", "Without a U, the gap in r²SCAN of a compound with moments on an open d shell can be several times too narrow."], "on_the_method": {"known_error": "We have no test on magnets or on bands as narrow as its electrons' and holes', whose masses depend strongly on the functional, and whose real carriers often hop as small polarons."}}, "run_times": {"this_property": ["r²SCAN single point with band energies, 8 runs (88 atoms, 36 k-points, spin-polarised): from 3.4 min (bands at 31 k-points) to 7.5 min (bands at 104 k-points) on 16 vCPUs (AMD EPYC), summing to 48 min.", "BoltzTraP2, band interpolation and Boltzmann transport (88 atoms, 54 bands, 113 irreducible k-points): 6 s on 4 vCPUs (AMD EPYC).", "Together these used 13 vCPU-hours."]}}